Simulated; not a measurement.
{"formula": "YRh4In6", "space_group": "I-42m", "property": "orbital make-up of the electronic states", "method": {"name": "r²SCAN, with Löwdin's projections of the states", "program": "our DFT code", "known_error": "In our tests on 61 crystals, our DFT code and VASP agreed within 0.05 eV on a centre and 1 point on a share nine times in ten, but another choice of orbitals often changes a share by 10 to 60% of itself, and typically moves a centre by 0.1 eV, or by 0.3 for an early metal's d and 0.7 for a metal's p."}, "notes": ["Our DFT code projects the states on free atoms' orbitals, made orthogonal by Löwdin's method, and our own script averages over energy, so counts and shares are approximate.", "A shell's centre is the mean energy of the middle 80% of its filled states, over all its element's atoms, and its marks are the means around their 10% and 90% points. Its count includes its share of the bonds, so a formally empty shell has one too.", "Energies are from the Fermi level, and states are counted down to −12 eV, or −17 for Y 4d, In 5s and In 5p. A shell may have gaps between its marks, so its centre is a mean and needn't be a level. Weight in a distant band can pull a mark far out, and the centre too.", "Densities of states are of both spins, and are converged to about 5%, except beside narrow peaks and in dips. Those at the Fermi level are averaged over about 0.1 eV, so beside a steep edge they take in its tail.", "The rest of the states lies in shells that aren't named, such as most elements' outer s, or in no orbital, as between the atoms. Most metals' empty p shells aren't projected on, so their neighbours' counts and shares take in part of that weight.", "The d shell of Y is wide enough to take in part of the neighbours' states, so its weight in the filled states and at the Fermi level can be too high.", "These states are calculated without spin–orbit coupling, which would split In 5p."], "values": {"filled_shells": {"Y 4d": {"electrons_per_atom": 1.9, "centre_eV": -2.15, "lower_mark_eV": -5.6, "upper_mark_eV": -0.3}, "Rh 4d": {"electrons_per_atom": 8.5, "centre_eV": -2.07, "lower_mark_eV": -3.9, "upper_mark_eV": -0.8}, "In 5s": {"electrons_per_atom": 1.2, "centre_eV": -5.4, "lower_mark_eV": -7.6, "upper_mark_eV": -1.7}, "In 5p": {"electrons_per_atom": 1.8, "centre_eV": -2.83, "lower_mark_eV": -6.4, "upper_mark_eV": -0.4}}, "states_at_the_fermi_level_per_eV_per_atom": 0.54, "mean_states_per_eV_per_atom_in_ranges_from_the_fermi_level": {"−1.5 to 0 eV": 1.0, "−0.3 to 0 eV": 0.59, "0 to 0.3 eV": 0.47, "0 to 1.5 eV": 0.38}, "shares_at_the_fermi_level_percent": {"In 5p": 51, "Rh 4d": 30, "Y 4d": 8, "In 5s": 5, "the rest": 5}, "states_at_the_fermi_level_per_eV_per_atom_of_its_element": {"Y 4d": 0.48, "Rh 4d": 0.45, "In 5s": 0.052, "In 5p": 0.5}}, "structure": {"cell": {"a": 6.874, "c": 9.904}, "sites": [["Y", "2a", 0, 0, 0], ["Rh", "8i", 0.1805, 0.1805, 0.4285], ["In", "4c", 0, 0.5, 0], ["In", "8i", 0.1722, 0.1722, 0.7072]], "relaxed_in": "r²SCAN", "starting_structure": "a calculated one from the Alexandria database"}, "ground_state": {"method": "r²SCAN", "program": "our DFT code", "energy_above_hull_meV_per_atom": 89, "magnetic_order": "none"}, "notes_on_the_results": {"notes": ["Within 1.5 eV of the Fermi level the density of states, per eV and atom and averaged over about 0.1 eV, is highest (1.83) at −1.30 eV. It stays above half of that from −2.28 to −0.83 eV, which reaches beyond those 1.5 eV. Within 1.5 eV of the Fermi level it is lowest (0.21) at +0.90 eV."]}, "run_times": {"this_property": ["Our DFT code, r²SCAN single point with density of states (11 atoms, 7×7×7 k-mesh, 13×13×13 k-mesh for the density of states): 37 s on 16 vCPUs (AMD EPYC)."]}}